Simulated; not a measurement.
{"formula": "Ge2MoF8", "space_group": "P-1", "property": "relaxed structure and formation energy", "method": {"name": "r²SCAN+U+rVV10 (U = 2.7 eV on Mo)", "program": "dft", "known_error": "On oxides and halides with a U in our tests, it missed measured formation enthalpies by 0.03 eV per atom and volumes by 2% on average; but in 131 F-rich crystals, r²SCAN+rVV10, mostly without a U, made every volume smaller than the measured one, by 6% on average. Its competing phases and elements may have used any of our builds. Put on one zero, their energies agreed within 0.13 meV per atom in nine of ten, but about one magnetic run in fifty ended in another state."}, "notes": ["The hull is built from a list of measured and predicted phases of these elements, in the same method. Most of those were relaxed by a learned potential and then loosely by DFT, which in a few left the potential's cell as it was.", "The energies of the metals with a U, and of O₂, F₂ and Cl₂, each have a shift that is fitted to measured formation enthalpies.", "In our tests on fluorides of Cr and Co, the method favoured the metal's higher valence by about 0.2 eV per metal atom, which bears on the energy above the hull.", "A label such as F1 counts that element's sites, in the structure's order.", "The formation energy is relative to diamond Ge, Mo's fitted energy and F₂'s fitted energy.", "Our list of phases has no other structure of this formula, so none was compared.", "r²SCAN+U+rVV10 can choose the wrong magnetic order, or give one to a crystal that really has none."], "caution": "Some of these results are doubtful; see the notes after them.", "values": {"formation_energy_eV_per_atom": -2.412, "energy_above_hull_meV_per_atom": 106, "band_gap_eV": 1.91, "gap_is_direct": false, "least_direct_gap_eV": 1.92, "density_g_per_cm3": 4.19, "volume_Å3_per_atom": 14.16, "magnetic_order": "ferromagnetic", "kind_of_order_is_decided_in_this_method": false, "net_moment_μB_per_formula_unit": 2.0, "dimensions_of_bonding": 2, "is_polar": false, "nearest_neighbours_Å": {"Ge–F": 1.84, "Mo–F": 1.91}, "neighbours": {"Ge": "5 F (4 at 1.84 to 2.30 and 1 at 2.61 Å)", "Mo": "6 F (2 at 1.91, 2 at 1.96 and 2 at 2.04 Å) [MoF₆ octahedron]", "F1": "2 Ge at 1.84 and 2.30 Å (107° apart)", "F2": "1 Ge at 2.00 Å and 1 Mo at 2.04 Å (Ge–F–Mo 144°)", "F3": "1 Mo at 1.96 Å and 1 Ge at 2.15 Å (Mo–F–Ge 147°)", "F4": "1 Mo at 1.91 Å and 1 Ge at 2.61 Å (Mo–F–Ge 132°)"}, "shortest_distances_of_other_pairs_Å": {"Ge–Ge": 3.34, "Ge–Mo": 3.84}, "lowest_mixture_of_other_formulas": [{"formula": "Ge3F8", "space_group": "P2_1/c", "share_of_atoms": 0.625, "formation_energy_eV_per_atom": -2.404, "structure_is_from": "the Materials Project"}, {"formula": "MoF3", "space_group": "R-3c", "share_of_atoms": 0.364, "formation_energy_eV_per_atom": -2.793, "structure_is_from": "the Materials Project"}, {"formula": "Ge", "share_of_atoms": 0.011}], "energy_above_that_mixture_meV_per_atom": 106}, "structure": {"cell": {"a": 4.921, "b": 5.304, "c": 6.498, "alpha": 75.03, "beta": 72.01, "gamma": 87.57}, "sites": [["Ge", "2i", 0.2868, 0.3976, 0.3298], ["Mo", "1a", 0, 0, 0], ["F", "2i", 0.093, 0.6989, 0.5282], ["F", "2i", 0.1708, 0.6453, 0.086], ["F", "2i", 0.249, 0.144, 0.1287], ["F", "2i", 0.29, 0.0922, 0.7156]], "relaxed_in": "r²SCAN+U+rVV10 (U = 2.7 eV on Mo)", "before_relaxation": {"source": "a calculated one from the Alexandria database", "space_group": "P-1", "cell": {"a": 5.288, "b": 5.86, "c": 6.475, "alpha": 73.54, "beta": 74.25, "gamma": 78.29}, "sites": [["Ge", "2i", 0.2592, 0.3668, 0.3443], ["Mo", "1a", 0, 0, 0], ["F", "2i", 0.1192, 0.6225, 0.5651], ["F", "2i", 0.2157, 0.6627, 0.0862], ["F", "2i", 0.217, 0.1427, 0.125], ["F", "2i", 0.2485, 0.0673, 0.7102]]}}, "notes_on_the_results": {"notes": ["DFT reaches this structure both by itself and after a learned potential has taken the relaxation's first steps. No distortion of lower symmetry was looked for, except any that an order of spins or orbitals brings, so the crystal may be unstable against one.", "Another state ties with parallel spins, which are shown by convention.", "The lowest orders that were compared lie within 1 meV per magnetic atom of each other, so in this method the crystal would order only below about 10 K, if at all, unless other pairs of spins couple more strongly.", "The crystal's relaxation moved far from the starting structure.", "Through its 5 F, Ge shares an edge with 1 Ge, and corners with 3 Mo. Through its 6 F, Mo shares corners with 6 Ge.", "The strongest bonds, judged by their lengths, form layers, and the shortest contact between those is F–F at 2.87 Å.", "The magnetic order is undecided, since the lowest states are too close to rank with confidence.", "The gap depends on the order: in r²SCAN+U+rVV10 and on the same k-points, another state, with opposed spins and no net moment, has a gap that is 0.14 eV wider.", "Occupations of the d shells' natural orbitals, out of 1 for each spin, with U = 2.7 eV on Mo: Mo, majority 0.98 × 2, 0.32, 0.26, 0.23 and minority 0.29, 0.25, 0.19, 0.14, 0.12.", "The electrons with a U may settle in several states, and this is the lowest that a search found in this cell.", "The band gap is indirect, from the zone-boundary point k = (0, 0.5, 0.5) to the zone-boundary point k = (0.5, −0.5, 0). Both edges of the gap belong to the majority spin. The least direct gap within one spin lies at the zone-boundary point k = (0.5, −0.5, 0). Here k is in the reciprocal axes of the conventional cell.", "The gap in r²SCAN+U+rVV10 may be too narrow, but a U on Mo or W can also open a gap in a crystal that is really a metal."]}, "run_times": {"relaxation_and_ground_state": ["The learned potential PET-MAD, first guess at the structure, which DFT may not use (11 atoms): 11 s on 4 vCPUs (Intel Xeon).", "r²SCAN+U+rVV10 single point, 24 runs (spin-polarised): from 5 s (11 atoms, 54 k-points) to 20 s (11 atoms, 168 k-points, light settings) on 16 vCPUs (AMD EPYC), summing to 4.1 min.", "r²SCAN+U+rVV10 single point, 3 runs (11 atoms, light settings): from 9 s (72 k-points) to 9 s (36 k-points, spin-polarised) on 4 vCPUs (AMD EPYC), summing to 27 s.", "r²SCAN+U+rVV10 search for the lowest filling of the orbitals, 3 runs (11 atoms, 18 k-points, spin-polarised, light settings): 12 s to 1.9 min each on 4 vCPUs (AMD EPYC), summing to 4.0 min.", "r²SCAN+U+rVV10 relaxation, 10 runs: from 6 s (11 atoms, 45 k-points, spin-polarised, 2 steps) to 35 s (22 atoms, 30 k-points, spin-polarised, 13 steps) on 16 vCPUs (AMD EPYC), summing to 3.0 min.", "r²SCAN+U+rVV10 single point with band energies, 3 runs (11 atoms, 280 k-points, spin-polarised): from 15 s (bands at 30 k-points) to 17 s (bands at 228 k-points) on 16 vCPUs (AMD EPYC), summing to 48 s.", "Together these used 2.4 vCPU-hours."]}}